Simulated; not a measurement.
{"step": "Zn(N(CH3)2)(C2H5)* → Zn(C2H5)* + N(CH3)2*", "face": "W(110)", "about": "Part of a network of reactions for the thermal atomic layer deposition of W on itself. The slab was cut from the crystal at rev-vdW-DF2's lattice (a = 3.172 Å), and is 6.7 Å thick, with its lowest 50% of atoms held. In rev-vdW-DF2's tests of this slab with Cl, CO and an adatom, a finer k-mesh than the energies' moved an energy of adsorption by up to 0.04 eV (2.1%), a wider cell (where the site was the same) by 0.010 eV (0.5%), and more held layers by 0.02 eV (0.8%), where the percentages are of those energies' mean size.", "method": "Plane-wave PAW DFT in our DFT code. rev-vdW-DF2 made the structures and vibrations, from starts that learned potentials proposed, and r²SCAN+rVV10, optB88-vdW and RPBE are single points on those structures. optB88-vdW is close kin to rev-vdW-DF2, so their agreement shows little, and RPBE has no dispersion, so it binds large fragments too weakly. A star marks what is adsorbed. Each fragment is alone in its cell on a clean face, where a film that grows is crowded and rough. Energies are electronic, with no zero-point energy unless they say so. The slab is W64, with its lowest 32 atoms held, in a cell of 1.14 nm² by 25 Å, with a dipole correction. Its k-mesh is 3×3 for structures and 3×3 for energies, which are extrapolated from a Gaussian smearing of 0.2 eV. Each energy had a search for lower electronic states. rev-vdW-DF2's also tested for a magnet, and the other methods have spin only where it found one. Wavenumbers are with the slab held still, so by the reduced mass the stretch of a bond to one of its atoms is too low, by up to about half where that atom is much the lighter. Reactants and products are each at their lowest found, and apart, from runs that aren't among those timed here. Free molecules and solids were relaxed in rev-vdW-DF2 too, in cells and meshes of their own, and each method has one cutoff for them and the slab. Atoms count as bonded within 1.22 times the sum of their covalent radii plus 0.1 Å, and hollows of different stacking aren't told apart.", "search": "The learned potential PET-MAD began 18 scans and 40 guesses with the bonds half made, and refined the lowest, which it also tried at 24 other places. Another learned potential climbed from 32 copies of the lowest tops. DFT tried 3 of the lowest paths, and a lower one may exist. Moves between sites and conformers are taken to be faster than the step. One calculator jumped between all these structures, which is the likely cause of any warning on its trajectory's energy.", "known_errors": ["Against 15 barriers of small molecules on Ru, Rh, Ir and NiAl, derived from measurements (three are those of functionals that match molecular beams, one of them RPBE), the mean absolute error was 0.41 eV (46% of the mean size) in rev-vdW-DF2, 0.50 (55%) in r²SCAN+rVV10, 0.35 (39%) in optB88-vdW and 0.16 (18%) in RPBE. On average rev-vdW-DF2 put the 7 from the gas 0.56 eV (77%) too low, the 5 splittings on the surface 0.29 eV (31%) too low and the 3 recombinations 0.28 eV (22%) too high. In rev-vdW-DF2, 29 differences between them of over 0.2 eV (0.87 on average) were 58% off, and 86% had the right sign. So rev-vdW-DF2 missed our pass mark (0.2 eV and 25%, with differences under 50% off and 85% right in sign). RPBE met it. Trends between faces are barely tested. No measured case had a halogen, a precursor or a large ligand, or was on Mo or a silicide.", "In all 26 whole reactions that were checked against tabulated enthalpies (of metal halides, carbonyls and RuO₄), all four methods put the way from the gaseous precursor to the film too far uphill, by a mean 1.6 to 1.9 eV a molecule (47% to 57% of the mean size). Their spread doesn't show this error, and how it's shared among the steps is unknown.", "A random 162 steps were searched again on PET-MAD alone, about three times as hard and from another seed. In rev-vdW-DF2 its top was over 0.1 eV lower (about 14% of a typical barrier) in 24, and that much higher in 11. Only 10 of the lower ones were converged saddles that lead to the products, and those were at most 0.5 eV lower.", "As a test of the program alone, VASP made r²SCAN+rVV10 single points on the same structures for 1099 steps of smaller fragments without spin. Its barriers differed from our DFT code's by a mean 0.004 eV (0.6% of their mean size), and by at most 0.03."], "outcome": "On the lowest proposed path DFT found no saddle, and its start relaxed straight to the products. The top is no stationary point: DFT relaxed it with its reacting coordinates held where PET-MAD's path was highest, and with springs on any other bond within the adsorbate that was about to part. Its distances from the slab were held too, as a first relaxation slid away from that point or was otherwise unsound.", "top_above_the_reactants_eV": {"rev-vdW-DF2": 0.02, "r²SCAN+rVV10": 0.07, "optB88-vdW": 0.03, "RPBE": -0.01, "range": "0.08 eV, of values near zero (0.05 eV without RPBE)"}, "top_above_the_free_molecule_eV": {"rev-vdW-DF2": -2.76, "r²SCAN+rVV10": -3.13, "optB88-vdW": -2.8, "RPBE": -1.42, "range": "1.71 eV, 68% of their mean size (0.37 eV without RPBE)", "signs": "agree"}, "reaction_energy_eV": {"rev-vdW-DF2": -0.5, "r²SCAN+rVV10": -0.48, "optB88-vdW": -0.46, "RPBE": -0.55, "range": "0.09 eV, 18% of their mean size (0.04 eV without RPBE)", "signs": "agree"}, "rates": {"about": "By transition-state theory, at kT/h over the highest in free energy of the top and the two sides, with no tunnelling, diffusion or count of equivalent paths. Where two fragments meet, a constant is per site, and is to be multiplied by both coverages. The adsorbate's atoms vibrate harmonically on a rigid slab, with imaginary modes and those under 50 cm⁻¹ raised to that, which understates the entropy of what is loosely bound.", "°C": [200, 300, 400], "forward": {"rev-vdW-DF2_zero_point_change_to_the_top_eV": -0.01, "rev-vdW-DF2_prefactor_over_the_top_at_300_°C_per_s": "3.9e+12", "log10_rate_constant_per_s": {"rev-vdW-DF2": [12.5, 12.5, 12.6], "r²SCAN+rVV10": [12.0, 12.1, 12.2], "optB88-vdW": [12.4, 12.5, 12.5], "RPBE": [12.9, 12.8, 12.8], "range": [0.9, 0.7, 0.6], "range_without_RPBE": [0.5, 0.4, 0.4]}}, "backward": {"rev-vdW-DF2_zero_point_change_to_the_top_eV": 0.01, "rev-vdW-DF2_prefactor_over_the_top_at_300_°C_per_s": "1.8e+12", "log10_rate_constant_per_s": {"rev-vdW-DF2": [6.5, 7.5, 8.2], "r²SCAN+rVV10": [6.3, 7.3, 8.1], "optB88-vdW": [6.9, 7.9, 8.5], "RPBE": [6.4, 7.4, 8.2], "range": [0.6, 0.6, 0.4], "range_without_RPBE": [0.6, 0.6, 0.4]}}, "from_the_gas": {"about": "Of an ideal gas that is trapped at every collision, and then either leaves or takes this step, on 15 sites a nm².", "collisions_per_site_and_s_at_10_Pa": [6900.0, 6200.0, 5800.0], "log10_chance_per_collision": {"rev-vdW-DF2": [0.0, 0.0, 0.0], "r²SCAN+rVV10": [0.0, 0.0, 0.0], "optB88-vdW": [0.0, 0.0, 0.0], "RPBE": [0.0, 0.0, 0.0], "range": [0.0, 0.0, 0.0], "range_without_RPBE": [0.0, 0.0, 0.0]}}}, "in_rev-vdW-DF2": {"apart": {"Zn(N(CH3)2)(C2H5)*": "Zn to 3 W; N to 1 W", "Zn(C2H5)*": "Zn to 3 W", "N(CH3)2*": "N to 2 W"}, "along_the_path": {"top": {"eV_against_the_top_on_the_structures_mesh": 0.0, "parting_Zn1–N13_Å": 2.7, "bonded": "Zn to 4 W; N to 1 W"}, "after": {"eV_against_the_top_on_the_structures_mesh": -0.12, "parting_Zn1–N13_Å": 2.96, "bonded": "Zn to 3 W; N to 1 W"}}, "at_the_top": {"bonds_to_the_slab_Å": {"Zn1–W(s)": [2.67, 2.71, 2.96, 3.0], "N13–W(s)": [2.04]}, "own_bonds_Å": {"Zn1–C2": 1.96, "C2–C5": 1.53, "C9–N13": 1.47, "N13–C14": 1.47}, "bader_charge_e": -0.4, "bader_charges_e": {"Zn1": 0.32, "C2": -0.26, "C5": 0.04, "C9": 0.31, "N13": -1.07, "C14": 0.29}, "work_function_eV": {"clean": 5.02, "with_it": 4.5}, "d_band_centre_of_the_bonded_atoms_when_clean_eV": 0.0, "largest_move_of_a_slab_atom_Å": 0.25, "wavenumbers_cm-1": "38i 11 35 56 70 88 110 122 135 186 204 213 232 268 303 323 503 530 597 891 907 928 988 1003 1040 1087 1109 1130 1179 1208 1358 1362 1379 1397 1402 1409 1425 1432 1443 1450 2728 2871 2913 2923 2924 2933 2966 2970 2976 2980 3003", "structure_Å": "Zn1 0.00 0.00 2.11; C2 -0.41 0.17 4.02; H3 -1.27 0.86 4.07; H4 -0.77 -0.81 4.36; C5 0.73 0.67 4.91; H6 1.14 1.64 4.56; H7 1.58 -0.03 4.94; H8 0.40 0.82 5.95; C9 1.52 -2.72 3.08; H10 0.59 -3.10 2.64; H11 2.23 -3.57 3.19; H12 1.31 -2.33 4.09; N13 2.11 -1.67 2.24; C14 3.28 -1.10 2.91; H15 4.22 -1.62 2.58; H16 3.39 -0.03 2.67; H17 3.22 -1.22 4.00; W(s) -0.91 -1.41 -0.02; W(s) -1.78 1.22 0.03; W(s) 1.83 -1.37 0.24; W(s) 0.98 1.27 -0.02"}}, "notes": ["No barrier was sought between the gas and its adsorbed state."], "run_times": ["a search for a fragment's poses with the learned potential PET-MAD (81 atoms): 573 s on 16 vCPUs (AMD EPYC).", "a search for a step's saddles with the learned potential PET-MAD (81 atoms): 1,120 s on 16 vCPUs (Intel Xeon).", "rev-vdW-DF2 search for a saddle and its ends in our DFT code, with the learned potential PET-MAD choosing the steps, 3 runs (81 atoms): 915 to 3,139 s each on 16 vCPUs (AMD EPYC, Intel Xeon).", "rev-vdW-DF2 relaxation of a slab in our DFT code (64 atoms): 78 s on 16 vCPUs (Intel Xeon).", "rev-vdW-DF2 single point on a slab in our DFT code, with a search for lower electronic states, 3 runs (64 to 81 atoms): 122 to 371 s each on 16 vCPUs (AMD EPYC, Intel Xeon).", "r²SCAN+rVV10 single point on a slab in our DFT code, with a search for lower electronic states, 2 runs (64 to 81 atoms): 151 to 502 s each on 16 vCPUs (AMD EPYC, Intel Xeon).", "optB88-vdW single point on a slab in our DFT code, with a search for lower electronic states, 2 runs (64 to 81 atoms): 45 to 65 s each on 16 vCPUs (AMD EPYC).", "RPBE single point on a slab in our DFT code, with a search for lower electronic states, 2 runs (64 to 81 atoms): 29 to 57 s each on 16 vCPUs (AMD EPYC).", "searches for saddles and their ends with a learned potential, and not DFT (81 atoms): 35 s on one shared H100.", "rev-vdW-DF2 relaxation of a held top in our DFT code, with the learned potential PET-MAD choosing the steps (81 atoms): 183 s on 16 vCPUs (Intel Xeon).", "rev-vdW-DF2 force constants of an adsorbate by finite differences in our DFT code, 3 runs (81 atoms): 978 to 1,910 s each on 16 vCPUs (AMD EPYC, Intel Xeon)."]}